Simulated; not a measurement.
{"formula": "Bi2MnTiO6", "space_group": "Pm", "property": "band gap", "method": {"name": "HSE06, without phonons or spin–orbit coupling, but for the values that name the coupling", "program": "dft", "known_error": "In our tests on 44 magnetic insulators of 3d metals, HSE06 missed the measured gap, mostly an edge of absorption, by 0.7 eV on average, and was usually too wide."}, "notes": ["Whether the gap is direct is judged in the zone of the magnetic cell, which is twice as large as the crystal's primitive cell and folds its bands.", "That is with the moments along c, and is only an estimate, since a magnet's band edges may be other states in the two methods.", "The remaining notes are on the crystal's structure and ground state.", "r²SCAN+U can choose the wrong magnetic order, or give one to a crystal that really has none."], "values": {"band_gap_eV": 2.48, "gap_type": "indirect", "least_direct_gap_eV": 2.56, "band_gap_with_spin_orbit_eV": 2.26, "sizes_of_the_largest_moments_within_atomic_spheres_μB": {"Mn": 4.02}}, "structure": {"cell": {"a": 4.911, "b": 5.429, "c": 5.43, "beta": 92.76}, "sites": [["Bi", "1a", 0, 0, 0], ["Bi", "1b", 0.0248, 0.5, 0.5374], ["Mn", "1a", 0.4445, 0, 0.5689], ["Ti", "1b", 0.4206, 0.5, 0.0874], ["O", "1a", 0.8473, 0, 0.6255], ["O", "1b", 0.7814, 0.5, 0.1084], ["O", "2c", 0.2894, 0.2669, 0.3243], ["O", "2c", 0.2864, 0.2593, 0.8407]], "relaxed_in": "r²SCAN+U (U = 1.7 eV on Mn and 1.4 eV on Ti)", "starting_structure": "a calculated one from the Alexandria database"}, "ground_state": {"method": "r²SCAN+U", "program": "dft", "energy_above_hull_meV_per_atom": 37, "band_gap_eV": 1.72, "band_gap_with_spin_orbit_eV": 1.5, "magnetic_order": "antiferromagnetic"}, "notes_on_the_results": {"notes": ["The gap with spin–orbit coupling is HSE06's, less the 0.22 eV that the coupling takes from the gap in r²SCAN+U on this structure."]}, "run_times": {"this_property": ["HSE06 single point with band energies (20 atoms, 3×3×3 k-mesh, bands at 5 k-points, spin-polarised): 70 s on 16 vCPUs (AMD EPYC)."]}}